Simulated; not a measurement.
{"formula": "Sc(NH3)Br3", "space_group": "P-1", "property": "electronic permittivity and Born charges", "method": {"name": "HSE06 perturbation theory, with the ions held, on the structure from r²SCAN+rVV10", "program": "dft", "known_error": "In our tests of HSE06 on 19 crystals without moments, the electronic permittivity was typically 2% from the measured one, and at worst 35% too low, but no tested crystal was molecular or hydrogen-bonded."}, "notes": ["The indices and the reflectance, at normal incidence, hold well below the gap and above the vibrations, and the polarisability is by Clausius and Mossotti's relation. A single permittivity is a mean over directions, and the single index and the reflectance follow from the mean electronic permittivity. The principal indices are listed lowest first, and the birefringence is their spread.", "Tensors have x along a and y in the plane of a and b, and a Born tensor is that of the atom at its site's listed position, with a row for each direction of the field. An element's sites are numbered in the structure's order.", "The structure's stability wasn't tested in HSE06.", "The remaining notes are on the crystal's structure and ground state.", "The gap in r²SCAN+rVV10 is typically 20 to 30% too narrow, by our tests."], "caution": "Some of these results are doubtful; see the notes after them.", "values": {"electronic_permittivity": 3.25, "refractive_index": 1.8, "principal_refractive_indices": [1.755, 1.79, 1.858], "birefringence": 0.104, "reflectance_below_the_gap": 0.082, "electronic_polarisability_Å3_per_formula_unit": 15.6, "electronic_permittivity_tensor": [[3.15, 0.09, -0.11], [0.09, 3.27, -0.09], [-0.11, -0.09, 3.32]], "born_charges_e": [{"site": "Sc1", "mean": 3.23, "tensor": [[3.0, 0.02, -0.57], [0.06, 3.33, -0.19], [-0.68, -0.2, 3.36]]}, {"site": "Sc2", "mean": 3.26, "tensor": [[3.09, 0.65, -0.32], [0.64, 3.29, -0.16], [-0.24, -0.14, 3.4]]}, {"site": "N1", "mean": -1.07, "tensor": [[-0.99, -0.26, -0.26], [-0.32, -1.12, -0.07], [-0.22, -0.11, -1.1]]}, {"site": "N2", "mean": -1.06, "tensor": [[-0.96, 0.21, 0.3], [0.26, -1.15, -0.1], [0.26, -0.07, -1.05]]}, {"site": "H1", "mean": 0.33, "tensor": [[0.37, 0, 0.03], [-0.06, 0.33, -0.01], [-0.01, -0.02, 0.3]]}, {"site": "H2", "mean": 0.44, "tensor": [[0.27, 0.02, 0.23], [0.01, 0.26, 0.11], [0.03, -0.04, 0.78]]}, {"site": "H3", "mean": 0.43, "tensor": [[0.2, 0.01, 0], [-0.03, 0.81, -0.18], [0.03, 0, 0.26]]}, {"site": "H4", "mean": 0.41, "tensor": [[0.18, 0, -0.17], [0, 0.25, 0.14], [0.04, -0.05, 0.79]]}, {"site": "H5", "mean": 0.42, "tensor": [[0.23, -0.03, -0.04], [0.03, 0.77, -0.19], [-0.03, -0.03, 0.27]]}, {"site": "H6", "mean": 0.34, "tensor": [[0.38, -0.01, 0.03], [0.02, 0.29, -0.02], [0.06, 0.01, 0.35]]}, {"site": "Br1", "mean": -1.08, "tensor": [[-0.83, 0.2, 0.53], [0.13, -0.96, 0.27], [0.48, 0.25, -1.46]]}, {"site": "Br2", "mean": -1.08, "tensor": [[-0.82, -0.43, -0.2], [-0.41, -1.33, 0.37], [-0.11, 0.39, -1.11]]}, {"site": "Br3", "mean": -1.17, "tensor": [[-1.11, 0.42, 0.42], [0.5, -1.29, -0.35], [0.46, -0.33, -1.09]]}, {"site": "Br4", "mean": -1.19, "tensor": [[-1.18, -0.46, -0.39], [-0.53, -1.28, -0.31], [-0.46, -0.33, -1.1]]}, {"site": "Br5", "mean": -1.1, "tensor": [[-0.91, 0.25, 0.42], [0.2, -0.92, 0.32], [0.38, 0.28, -1.48]]}, {"site": "Br6", "mean": -1.1, "tensor": [[-0.93, -0.6, 0], [-0.49, -1.27, 0.35], [0.01, 0.4, -1.11]]}]}, "structure": {"cell": {"a": 7.326, "b": 9.465, "c": 9.513, "alpha": 73.16, "beta": 77.44, "gamma": 79.06}, "sites": [["Sc", "2i", 0.0772, 0.1958, 0.4417], ["Sc", "2i", 0.4002, 0.3083, 0.0535], ["N", "2i", 0.2627, 0.2912, 0.5396], ["N", "2i", 0.3142, 0.794, 0.0412], ["H", "2i", 0.2057, 0.7702, 0.0044], ["H", "2i", 0.2331, 0.2671, 0.6535], ["H", "2i", 0.2498, 0.405, 0.5028], ["H", "2i", 0.2863, 0.7586, 0.1551], ["H", "2i", 0.3012, 0.9078, 0.0158], ["H", "2i", 0.4026, 0.254, 0.5135], ["Br", "2i", 0.0853, 0.4276, 0.2049], ["Br", "2i", 0.0973, 0.9586, 0.6728], ["Br", "2i", 0.2295, 0.6797, 0.4334], ["Br", "2i", 0.2245, 0.1845, 0.928], ["Br", "2i", 0.4051, 0.0799, 0.2937], ["Br", "2i", 0.4108, 0.5487, 0.8262]], "relaxed_in": "r²SCAN+rVV10", "starting_structure": "a measured one from the Crystallography Open Database"}, "ground_state": {"method": "r²SCAN+rVV10", "program": "dft", "energy_above_hull_meV_per_atom": 0, "magnetic_order": "none"}, "notes_on_the_results": {"notes": ["Those differ slightly, which adds to the error of any difference between the runs, and can by itself fail a check.", "The field's k-mesh was a little too coarse. So HSE06's response is corrected by two thirds of the change that r²SCAN shows from that mesh to a converged one, since HSE06's electronic permittivity changed by about that share in our tests. Uncorrected, the mean electronic permittivity is 3.23."]}, "run_times": {"this_property": ["HSE06 single point (32 atoms, 8 k-points): 35 s on 16 vCPUs (Intel Xeon).", "HSE06 DFPT permittivity and Born charges with their ground state (32 atoms, 8 k-points): 14 min on 32 vCPUs (Intel Xeon).", "r²SCAN DFPT permittivity and Born charges with their ground state (32 atoms, 8 k-points): 66 s on 16 vCPUs (AMD EPYC).", "r²SCAN DFPT permittivity and Born charges with their ground state (32 atoms, 18 k-points, further k-points of its own for the field's response): 40 s on 16 vCPUs (Intel Xeon).", "Together these used 8.2 vCPU-hours."]}}